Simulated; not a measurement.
{"formula": "Tl4BiSc3Te8", "space_group": "R-3m", "property": "relaxed structure and formation energy", "method": {"name": "r²SCAN+rVV10", "program": "dft"}, "notes": ["A learned potential took the relaxation's first steps, and DFT finished it. No distortion of lower symmetry was looked for, except any that an order of spins or orbitals brings, so the crystal may be unstable against one.", "The values with spin–orbit coupling rest on a further run, with no atom moved. All the others leave it out. In our tests on four compounds of Pb, formation energies lay 0.12 eV per atom below measured enthalpies on average without the coupling, and 0.03 below with it. The states at the Fermi level that it has with the coupling are averaged over about 0.1 eV.", "The hull is built from a list of measured and predicted phases of these elements, in the same method. Most of those were relaxed by a learned potential and then loosely by DFT, which in a few left the potential's cell as it was.", "In our tests the cohesive energies of 22 transition metals missed by 0.4 eV per atom on average, and a compound carries its elements' errors in proportion.", "Without spin–orbit coupling, which lowers free atoms of Tl, Pb, Bi and Po, the cohesive energy is too high.", "A label such as Tl1 counts that element's sites, in the structure's order.", "Our list of phases has no other structure of this formula, so none was compared.", "Without spin–orbit coupling, the gap in r²SCAN+rVV10 of a compound of Pb, Bi or Po can be far wider than the real one, as it is in PbTe and Bi₂Te₃.", "With spin–orbit coupling a gap in r²SCAN+rVV10 is usually too narrow, so it needn't be nearer the real one than the gap without."], "caution": "Some of these results are doubtful; see the notes after them.", "structure": {"cell": {"a": 8.619, "c": 23.99}, "sites": [["Tl", "3a", 0, 0, 0], ["Tl", "9e", 0.5, 0, 0], ["Bi", "3b", 0, 0, 0.5], ["Sc", "9d", 0.5, 0, 0.5], ["Te", "6c", 0, 0, 0.2346], ["Te", "18h", 0.1595, 0.8405, 0.0968]], "relaxed_in": "r²SCAN+rVV10", "before_relaxation": {"source": "a calculated one from the Alexandria database", "space_group": "R-3m", "cell": {"a": 8.707, "c": 24.259}, "sites": [["Tl", "3a", 0, 0, 0], ["Tl", "9e", 0.5, 0, 0], ["Bi", "3b", 0, 0, 0.5], ["Sc", "9d", 0.5, 0, 0.5], ["Te", "6c", 0, 0, 0.2339], ["Te", "18h", 0.159, 0.841, 0.0975]]}}, "values": {"formation_energy_eV_per_atom": -0.887, "energy_above_hull_meV_per_atom": 8, "cohesive_energy_eV_per_atom": 3.68, "band_gap_eV": 0.37, "density_g_per_cm3": 7.04, "volume_Å3_per_atom": 32.15, "magnetic_order": "none", "formation_energy_with_spin_orbit_eV_per_atom": -0.836, "band_gap_with_spin_orbit_eV": 0.0, "states_at_fermi_level_with_spin_orbit_per_eV_per_atom": 0.03, "dimensions_of_bonding": 3, "is_polar": false, "nearest_neighbours_Å": {"Sc–Te": 2.96, "Bi–Te": 3.09, "Tl–Te": 3.33}, "neighbours": {"Tl1": "6 Te at 3.33 Å [TlTe₆ octahedron, angles 77 to 103°]", "Tl2": "6 Te at 3.44 Å [TlTe₆ octahedron, angles 78 to 102°]", "Bi": "6 Te at 3.09 Å [BiTe₆ octahedron, angles 87 to 93°]", "Sc": "6 Te (4 at 2.96 and 2 at 2.97 Å) [ScTe₆ octahedron, angles 87 to 93°]", "Te1": "3 Sc at 2.97 Å and 3 Tl at 3.44 Å", "Te2": "2 Sc at 2.96 Å, 1 Bi at 3.09 Å and 3 Tl (1 at 3.33 and 2 at 3.44 Å)"}, "lowest_mixture_of_other_formulas": [{"formula": "TlScTe2", "space_group": "R-3m", "share_of_atoms": 0.75, "formation_energy_eV_per_atom": -1.079, "structure_is_from": "the Materials Project"}, {"formula": "TlBiTe2", "space_group": "R-3m", "share_of_atoms": 0.25, "formation_energy_eV_per_atom": -0.345, "structure_is_from": "the Materials Project"}], "energy_above_that_mixture_meV_per_atom": 8}, "notes_on_the_results": {"notes": ["Through its 6 Te, Tl1 shares edges with 6 Tl and 6 Sc, and corners with 6 Bi. Through its 6 Te, Tl2 shares edges with 6 Tl, 2 Bi and 4 Sc, and corners with 6 Sc. Through its 6 Te, Bi shares edges with 6 Tl and 6 Sc, and corners with 6 Tl. Through its 6 Te, Sc shares edges with 6 Tl, 2 Bi and 4 Sc, and corners with 6 Tl.", "The formation energy is relative to hcp Tl, rhombohedral Bi, hcp Sc (ferromagnetic in r²SCAN+rVV10, unlike the real metal; the moments lower that metal by about 40 meV per Sc atom) and trigonal Te.", "No moments survive from a start with parallel spins.", "Whether the band gap is direct is left open, since the calculated cell is nearly 4 copies of a smaller one, whose bands it folds together.", "With spin–orbit coupling it has no gap, as the valence and conduction bands overlap by at least 0.50 eV."], "on_the_method": {"known_error": "On compounds with a large volume per atom in our tests, it missed measured formation enthalpies by 0.06 eV per atom and volumes by 1.7% on average. Its competing phases and elements may have used any of our builds. Put on one zero, their energies agreed within 0.13 meV per atom in nine of ten, but about one magnetic run in fifty ended in another state."}}, "run_times": {"relaxation_and_ground_state": ["The learned potential PET-MAD, first guess at the structure, which DFT may not use (16 atoms): 8 s on 4 vCPUs (AMD EPYC).", "r²SCAN+rVV10 single point, 4 runs (16 atoms): from 12 s (3×3×3 k-mesh, light settings) to 33 s (25 k-points, spin-polarised) on 4 vCPUs (Intel Xeon), summing to 87 s.", "r²SCAN+rVV10 single point (16 atoms, 128 k-points): 17 s on 16 vCPUs (Intel Xeon).", "r²SCAN+rVV10 relaxation, 3 runs (16 atoms): from 14 s (25 k-points, 5 steps) to 19 s (50 k-points, 4 steps) on 16 vCPUs (Intel Xeon), summing to 50 s.", "r²SCAN+rVV10 single point with band energies, 2 runs (16 atoms, 4×4×4 k-mesh): 14 s (bands at 13 k-points) and 16 s (bands at 49 k-points) on 16 vCPUs (Intel Xeon).", "r²SCAN+rVV10+SOC single point with band energies (16 atoms, 3×3×3 k-mesh, bands at 8 k-points): 25 s on 16 vCPUs (Intel Xeon).", "r²SCAN+rVV10+SOC single point with density of states (16 atoms, 50 k-points, 400-point k-mesh for the density of states): 65 s on 16 vCPUs (Intel Xeon).", "Together these used 56 vCPU-minutes."]}}